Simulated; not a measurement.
{"formula": "AgInTe1.5S0.5", "space_group": "I-42d", "property": "random alloy", "of": {"alloy": "AgIn(Te1-xSx)2", "x": 0.25}, "method": {"name": "r²SCAN+rVV10 on a special quasirandom cell of 80 atoms, at 0 K and without the entropy of mixing; the gap is HSE06's without spin–orbit coupling, self-consistent on one k-point, plus what a dense mesh adds in the end members, and with degenerate band edges averaged", "program": "The DFT code, and icet 4.0 for the arrangement", "known_error": "In our tests on 14 alloys of tetrahedral semiconductors, the gap (with spin–orbit coupling, where that was calculated) was on average 0.2 eV narrower than the measured one (mostly at low temperature); outside the nitrides the bowing was on average 0.1 eV off, and usually too small; and six alloys' interaction parameters lay on average 0.03 eV from those fitted to phase diagrams, usually above."}, "notes": ["The distances are means over each shared site's 4 nearest atoms.", "The formation energy is relative to fcc Ag, fcc In, orthorhombic S₈ and trigonal Te."], "structure": {"cell": {"a": 6.313, "c": 12.372}, "sites": [["Ag", "4a", 0, 0, 0], ["In", "4b", 0, 0, 0.5], [{"Te": 0.75, "S": 0.25}, "8d", 0.2486, 0.25, 0.125]], "relaxed_in": "r²SCAN+rVV10", "starting_structure": "one between the relaxed AgInTe2 and AgInS2, both begun in the structure of AgInTe2, which is a measured one from the Crystallography Open Database"}, "values": {"band_gap_eV": 0.97, "band_gap_with_spin_orbit_eV": 0.84, "gap_type": "direct", "valence_top_at": "Γ", "conduction_bottom_at": "Γ", "bowing_at_this_x_eV": 0.73, "bowing_with_spin_orbit_eV": 0.67, "end_members_gaps_in_this_structure_eV": {"AgInTe2": 0.99, "AgInS2": 1.48}, "mixing_energy_meV_per_atom": 16.7, "interaction_parameter_eV_per_shared_site": 0.178, "formation_energy_eV_per_atom": -0.366, "density_g_per_cm3": 5.8, "volume_Å3_per_atom": 30.81, "volume_above_vegards_law_percent": -0.5, "mean_nearest_neighbour_distances_Å": {"Ag–Te": 2.78, "Ag–S": 2.55, "In–Te": 2.79, "In–S": 2.52}}, "ground_state": {"method": "r²SCAN+rVV10", "program": "dft", "energy_above_hull_meV_per_atom": 25}, "notes_on_the_results": {"notes": ["The gap with spin–orbit coupling is HSE06's, less the 0.13 eV that the coupling takes from r²SCAN+rVV10's gap in this cell.", "Among measured and predicted phases the hull is of AgInTe2 (I-42d), AgIn5S8 (F-43m) and Ag2Te (P2_1/c), and lies 8 meV per atom below the end members in this structure, from which the mixing energy is taken.", "The structure is the supercell's average, in AgInTe2's symmetry, and the atoms lie up to 0.51 Å from its sites. A learned potential took the relaxation's first steps, and DFT finished it."]}, "run_times": {"this_property": ["r²SCAN+rVV10 single point, 4 runs (8 atoms): from 6 s (32 k-points, spin-polarised) to 13 s (128 k-points) on 4 vCPUs, summing to 37 s.", "r²SCAN+rVV10 relaxation (8 atoms, 75 k-points, 4 steps): 10 s on 4 vCPUs (AMD EPYC 9R45).", "r²SCAN+rVV10 single point with band energies, 2 runs (8 atoms, 5×5×5 k-mesh): 11 s (bands at 3 k-points) and 65 s (bands at 61 k-points) on 4 vCPUs.", "r²SCAN+rVV10+SOC single point with band energies, 2 runs (8 atoms, 75 k-points): 10 s (bands at 9 k-points) and 49 s (with a search for the band edges over many further k-points) on 16 vCPUs.", "The learned potential PET-MAD, first guess at the structure, which DFT may not use (8 atoms): 15 s on 4 vCPUs (AMD EPYC).", "r²SCAN+rVV10 single point, 5 runs (8 atoms): from 9 s (200 k-points) to 16 s (80 k-points) on 4 vCPUs (AMD EPYC), summing to 62 s.", "r²SCAN+rVV10 relaxation (8 atoms, 5×5×5 k-mesh, 5 steps): 13 s on 4 vCPUs (AMD EPYC).", "r²SCAN+rVV10 relaxation (80 atoms, 2×2×2 k-mesh, 5 steps): 2.0 min on 16 vCPUs (AMD EPYC).", "r²SCAN+rVV10 single point with band energies, 4 runs (8 atoms): from 7 s (10 k-points, bands at 1 k-point) to 18 s (147 k-points, bands at 70 k-points) on 4 vCPUs (AMD EPYC), summing to 41 s.", "r²SCAN+rVV10 single point with band energies (80 atoms, 1 k-point, bands at 1 k-point): 25 s on 16 vCPUs (AMD EPYC).", "The learned potential PET-MAD, relaxations of the shaken end members, with the choice of their supercell (80 atoms): 52 s on 4 vCPUs (AMD EPYC).", "HSE06 single point with band energies, 4 runs (8 atoms, bands at 1 k-point): from 12 s to 19 s (both of those: 75 k-points) on 16 vCPUs (AMD EPYC), summing to 59 s.", "icet and the learned potential PET-MAD, search for a special quasirandom structure, and its relaxation to start DFT from (80 atoms): 60 s on 4 vCPUs (AMD EPYC).", "r²SCAN+rVV10+SOC single point with band energies, 2 runs (8 atoms, 10 k-points, bands at 1 k-point): 11 to 20 s each on 4 vCPUs (AMD EPYC).", "r²SCAN+rVV10+SOC single point with band energies (80 atoms, 1 k-point, bands at 1 k-point): 77 s on 16 vCPUs (AMD EPYC).", "HSE06 single point with unfolded bands (80 atoms, 1 k-point, bands at 1 k-point): 19 min on 32 vCPUs (AMD EPYC).", "Together these used 12 vCPU-hours.", "Of these, the runs added for a random alloy's supercell (methods run: r²SCAN+rVV10, a learned potential, HSE06, r²SCAN+rVV10+SOC) used 12 vCPU-hours.", "A calculation may also rest on runs that weren't added for it.", "Its runs, timed or not, include those on its pure end members."]}}